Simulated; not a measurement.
{"formula": "MoCr4Al", "space_group": "F-43m", "property": "plasma frequency and Fermi velocity", "method": {"name": "r²SCAN", "program": "The DFT code and BoltzTraP2 26.3.1", "known_error": "In our tests on 28 metals, its plasma frequencies missed the measured ones by 13% in the median and were mostly too high, most of all in the magnets Fe and FeSn, at 1.7 and 2.6 times the measured."}, "notes": ["BoltzTraP2 interpolated the bands from 104 irreducible k-points. The sums over the Fermi surface are at 300 K, without spin–orbit coupling. The plasma frequency is Drude's, unscreened. All electrons are taken to have one mean free path λ, which isn't calculated. Correlations that make electrons heavier are left out.", "The remaining notes are on the crystal's structure and ground state.", "r²SCAN puts the magnetic metals Cr, Fe and Co too low in energy beside many of their compounds, so one that has been made can seem unstable, most of all where that element is among its competing phases."], "values": {"plasma_frequency_eV": 4.71, "rms_fermi_velocity_1e5_m_per_s": 4.44, "resistivity_times_mean_free_path_1e-16_ohm_m2": 10.1}, "structure": {"cell": {"a": 6.724}, "sites": [["Mo", "4a", 0, 0, 0], ["Cr", "16e", 0.6248, 0.6248, 0.6248], ["Al", "4c", 0.25, 0.25, 0.25]], "relaxed_in": "r²SCAN", "starting_structure": "a calculated one from the Alexandria database"}, "ground_state": {"method": "r²SCAN", "program": "dft", "energy_above_hull_meV_per_atom": 246, "magnetic_order": "none"}, "notes_on_the_results": {"notes": ["On their own k-mesh, these sums have 0.55 states per eV and atom at the Fermi level."]}, "run_times": {"this_property": ["r²SCAN single point with band energies, 3 runs (6 atoms, 8×8×8 k-mesh): from 7 s (bands at 45 k-points) to 26 s (bands at 320 k-points) on 4 vCPUs (AMD EPYC), summing to 44 s.", "BoltzTraP2, band interpolation and Boltzmann transport, 2 runs (6 atoms, 5 bands): 7 s (45 irreducible k-points) and 7 s (104 irreducible k-points) on 4 vCPUs (AMD EPYC).", "Together these used 3.9 vCPU-minutes."]}}